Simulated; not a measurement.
{"material": "amorphous SiO₂/largely crystalline HfO₂ with an oxide layer of Ti, at 10.9×10¹⁴ cations/cm²", "family": "thinner and thicker dipole layers between amorphous silica and largely crystalline hafnia", "design": {"dopant": "Ti", "codopant": null, "share": 50, "cations": 12}, "added_cations_1e14_per_cm2": {"Ti": 10.88}, "method": "Learned potentials made this structure. NEP89 quenched the two films, and PET-MAD relaxed them, and then, with every mass set to 25 u, melted the middle of the stack at 5000 K, held it at 3200 K for 4.5 ps, cooled it to 1400 K in 9 ps and then to 100 K, and relaxed it. r²SCAN at 500 eV (PAW, Γ point, dipole correction) then relaxed it for up to 12 steps, towards 0.12 eV/Å. Atoms tagged 0 stayed where the potentials put them, and those tagged 2 moved as one body. The undoped stacks' and crystalline oxides' values were calculated beforehand in the DFT code, with the same PAW files. A threshold shift is the vacuum step of a blank, which is the same stack with a layer of HfO₂, less this stack's. The blank's layer has as many cations as this one. What HSE06 adds to the blank is taken from a blank with eight. No cell was tested for whether bonds still join the silica to the hafnia.", "check_against_measurements": "At this dose the method failed its check. With La, Al and Y, mean shifts from the blank were 0.37 V off, where predicting no shift gives 0.29, though the three came out in the measured order. From the stack with no layer, which wasn't the check's zero, they were 0.20 V off. The measured values were interpolated or scaled from other doses, and the other elements and quantities are unchecked at this one. Measured with Ti alone, in other stacks: about +0.25 V for 1 nm of its oxide (Maeng et al., Applied Physics Letters 96, 082905, 2010).", "limits": "There is no silicon channel, gate metal or fixed charge, and the layer was put at the interface by hand. The potentials have no explicit long-range electrostatics. PET-MAD's energies favour large dipoles more than r²SCAN's do, so it probably exaggerates differences between layers. The slab's free faces can set its gap. The melt's height is fixed by an assumed volume for each oxide, which the added thickness mostly repeats.", "note": "This is one small glass. Its step scatters from glass to glass by 0.6 to 1.2 V, depending on the layer, so only the mean of many is a prediction. A state's shares are as the DFT code divides it among the atoms, and another division would give other shares.", "zero_of_the_shifts": "The blank only adds HfO₂ to HfO₂, which should shift nothing, yet its vacuum step lies 0.41 ± 0.05 V from that of the stack with no layer, for an unknown cause. So the zero of these shifts is unsure by about that much, and those from the blank were mostly more negative than the measured ones. This layer's mean shift is negative from the blank and positive from the stack with no layer, so the calculation doesn't show which way it moves a threshold.", "threshold_shift_of_all_cells_V": {"mean": -0.198, "standard_error": 0.073, "cells": 126, "mean_from_the_stack_with_no_layer": 0.211}, "r2SCAN": {"vacuum_step_hafnia_less_silica_eV": -1.271, "slab_gap_eV": 3.219, "highest_filled_state_shares": {"O": 0.95, "Si": 0.0, "Hf": 0.05, "Ti": 0.0}, "lowest_empty_state_shares": {"O": 0.18, "Si": 0.01, "Hf": 0.01, "Ti": 0.8}, "threshold_shift_V": -0.485, "largest_force_left_eV_per_angstrom": 0.086, "dopants": {"Ti": {"effective_coordination_number": 4.17, "oxygen_bond_angstrom": 1.862, "share_of_its_oxygens_on_Si": 0.4, "share_of_its_oxygens_on_Hf": 0.4}}, "Si_O_Si_bridges": 39, "oxygens_on_one_Si": 18, "O_O_bonds": 0}, "structure_from_the_learned_potentials": {"cell_angstrom": [10.5, 10.5, 30.0], "elements": "O O O O O O O O O Si O O Si Si O Si Si Si O O O O O O O Si O O O O O Si O O O O O O O O O O Si Si Si O Si O O O Si O O O Si Si O O Si Si Si O Si O Si Si O O Si O Si Si O Hf O O Hf Hf Hf O O Hf Hf O O O O Hf O O O O Hf Hf Hf Hf Hf O O O O Hf Hf O O O Hf O Hf O O O Hf Hf O O Hf O O Hf O Hf O O O Hf Hf O O O O O O Hf O O O O O O O O O O O O Ti O O Ti Ti O O Ti O O O O Ti O Ti O O O O Ti O O O Ti O O O O Ti O Ti O Ti Ti", "tags": "011011101101010001010010001001110010000111001101111111010001000001001111211122121221111211221111112221122222122211212222221212211111221222121111111111111111111111111111111111111111", "positions_angstrom": [[2.528, 2.356, 7.717], [1.861, 9.729, 10.076], [8.89, 10.363, 10.471], [9.384, 2.866, 5.444], [3.501, 0.196, 12.055], [2.238, 5.281, 12.705], [5.868, 1.676, 16.613], [5.701, 1.542, 8.102], [4.988, 9.108, 10.13], [1.464, 8.16, 9.766], [9.777, 0.232, 5.714], [2.035, 7.155, 10.885], [1.121, 2.605, 8.491], [9.256, 0.228, 11.992], [4.651, 5.591, 5.174], [5.046, 5.304, 8.328], [5.757, 1.38, 6.489], [9.019, 9.021, 9.581], [10.267, 6.33, 7.53], [9.058, 9.361, 12.819], [6.161, 8.542, 7.832], [0.676, 4.146, 8.334], [5.118, 8.298, 18.966], [8.3, 8.687, 6.162], [2.06, 7.514, 8.315], [2.782, 2.344, 6.098], [6.159, 0.133, 11.786], [6.246, 7.569, 5.389], [6.214, 5.723, 7.297], [7.609, 8.166, 9.794], [10.321, 8.088, 9.917], [2.282, 6.896, 12.466], [2.756, 3.814, 5.41], [6.211, 10.37, 6.015], [6.821, 2.299, 10.454], [10.495, 1.789, 7.649], [9.468, 9.701, 8.168], [2.093, 6.323, 6.005], [4.251, 1.66, 5.876], [6.318, 7.008, 12.981], [1.318, 2.06, 9.977], [9.288, 6.342, 12.439], [6.706, 8.83, 6.335], [8.045, 3.649, 6.03], [4.921, 7.244, 13.798], [4.422, 1.386, 10.174], [3.29, 5.213, 5.993], [7.601, 5.148, 14.895], [2.342, 2.584, 12.554], [5.225, 6.602, 9.372], [4.758, 10.47, 10.996], [5.273, 3.943, 9.206], [0.086, 4.026, 11.941], [1.154, 7.607, 13.381], [1.117, 7.121, 7.044], [6.777, 1.646, 11.948], [1.428, 1.684, 5.449], [7.371, 4.934, 5.202], [9.78, 4.975, 8.296], [1.389, 3.905, 12.942], [6.162, 5.963, 5.691], [6.855, 2.518, 6.054], [9.676, 9.382, 6.598], [8.59, 4.231, 7.47], [10.389, 1.69, 6.018], [6.003, 8.064, 9.35], [3.717, 4.89, 7.523], [0.492, 8.458, 6.352], [9.352, 4.976, 11.471], [9.342, 5.198, 9.858], [5.54, 2.367, 9.461], [7.124, 5.292, 16.436], [3.523, 9.019, 24.826], [3.734, 4.004, 19.351], [10.442, 2.654, 20.908], [7.438, 3.984, 17.344], [1.774, 2.618, 24.396], [1.775, 7.868, 24.393], [10.475, 4.105, 19.455], [7.026, 6.578, 24.762], [3.34, 0.142, 21.214], [3.523, 5.204, 23.295], [5.274, 7.867, 24.394], [0.947, 3.724, 14.5], [8.107, 0.593, 18.872], [4.008, 0.707, 14.754], [8.818, 5.464, 19.367], [0.028, 10.454, 23.295], [7.107, 0.179, 21.183], [5.533, 2.89, 19.18], [0.022, 3.769, 24.819], [5.273, 9.334, 23.006], [8.694, 1.532, 20.699], [1.809, 1.639, 20.728], [3.518, 9.6, 19.504], [0.197, 9.401, 19.396], [5.224, 6.85, 20.67], [4.0, 10.247, 17.294], [0.025, 6.58, 24.762], [3.526, 1.329, 24.768], [1.775, 4.083, 23.004], [6.881, 9.456, 19.34], [7.711, 1.946, 17.386], [8.777, 9.338, 23.002], [1.777, 1.356, 22.814], [8.778, 6.609, 22.808], [8.774, 2.616, 24.388], [0.025, 9.021, 24.82], [7.065, 4.263, 19.589], [7.022, 3.767, 24.815], [5.271, 1.355, 22.808], [7.026, 1.328, 24.759], [8.783, 6.927, 20.702], [1.861, 6.795, 20.704], [5.274, 6.606, 22.81], [5.261, 0.312, 19.522], [5.273, 2.617, 24.389], [8.774, 4.086, 23.001], [8.78, 1.358, 22.806], [0.024, 5.203, 23.294], [1.777, 6.605, 22.81], [7.025, 10.451, 23.293], [0.152, 7.128, 17.244], [3.524, 3.77, 24.821], [1.781, 0.299, 19.203], [7.024, 5.203, 23.293], [3.524, 10.452, 23.299], [0.213, 5.409, 21.09], [6.778, 9.189, 17.271], [3.511, 5.408, 21.118], [1.837, 3.204, 19.45], [7.809, 6.58, 17.122], [1.777, 9.332, 23.002], [8.776, 7.87, 24.39], [6.974, 7.961, 20.763], [3.524, 6.578, 24.765], [0.025, 1.328, 24.765], [5.272, 4.084, 22.999], [0.453, 10.024, 14.734], [7.025, 9.019, 24.819], [10.362, 0.144, 20.996], [7.023, 5.507, 21.202], [0.342, 0.602, 12.091], [8.811, 8.413, 19.086], [9.133, 1.512, 16.141], [1.858, 8.242, 19.037], [1.515, 3.515, 16.269], [9.078, 8.001, 15.232], [5.647, 2.374, 12.874], [4.103, 1.511, 16.424], [1.966, 6.776, 17.463], [3.501, 3.318, 17.319], [1.679, 1.613, 16.384], [10.214, 8.57, 13.943], [4.453, 5.764, 14.292], [2.345, 5.348, 16.215], [3.826, 3.143, 14.889], [3.535, 8.003, 20.909], [5.018, 8.729, 16.825], [7.045, 2.761, 21.062], [7.668, 5.819, 13.204], [5.332, 5.42, 19.259], [8.292, 1.442, 12.494], [0.092, 7.925, 20.843], [5.159, 8.27, 15.035], [4.069, 4.798, 15.729], [0.258, 3.936, 17.392], [5.518, 5.417, 16.592], [7.871, 4.448, 11.999], [1.838, 0.771, 11.136], [3.709, 7.62, 12.792], [8.724, 2.926, 19.111], [2.092, 5.662, 18.956], [10.239, 9.766, 17.411], [5.438, 1.689, 20.753], [3.48, 7.58, 17.023], [9.033, 7.91, 17.041], [3.755, 2.594, 20.859], [3.956, 1.923, 13.456], [0.184, 0.539, 16.175]]}, "structure_after_r2SCAN": {"cell_angstrom": [10.5, 10.5, 30.0], "elements": "O O O O O O O O O Si O O Si Si O Si Si Si O O O O O O O Si O O O O O Si O O O O O O O O O O Si Si Si O Si O O O Si O O O Si Si O O Si Si Si O Si O Si Si O O Si O Si Si O Hf O O Hf Hf Hf O O Hf Hf O O O O Hf O O O O Hf Hf Hf Hf Hf O O O O Hf Hf O O O Hf O Hf O O O Hf Hf O O Hf O O Hf O Hf O O O Hf Hf O O O O O O Hf O O O O O O O O O O O O Ti O O Ti Ti O O Ti O O O O Ti O Ti O O O O Ti O O O Ti O O O O Ti O Ti O Ti Ti", "tags": "011011101101010001010010001001110010000111001101111111010001000001001111211122121221111211221111112221122222122211212222221212211111221222121111111111111111111111111111111111111111", "positions_angstrom": [[2.528, 2.356, 7.717], [1.89, 9.677, 10.095], [8.924, 10.295, 10.497], [9.384, 2.866, 5.444], [3.54, 0.088, 12.024], [2.34, 5.087, 12.622], [6.047, 1.307, 16.492], [5.701, 1.542, 8.102], [5.003, 9.064, 10.105], [1.492, 8.118, 9.78], [9.777, 0.232, 5.714], [2.08, 7.074, 10.863], [1.121, 2.605, 8.491], [9.297, 0.117, 12.025], [4.651, 5.591, 5.174], [5.046, 5.304, 8.328], [5.757, 1.38, 6.489], [9.048, 8.98, 9.571], [10.267, 6.33, 7.53], [9.118, 9.236, 12.835], [6.161, 8.542, 7.832], [0.676, 4.146, 8.334], [5.337, 7.842, 18.878], [8.3, 8.687, 6.162], [2.06, 7.514, 8.315], [2.782, 2.344, 6.098], [6.195, 0.07, 11.745], [6.246, 7.569, 5.389], [6.214, 5.723, 7.297], [7.638, 8.123, 9.768], [10.348, 8.045, 9.91], [2.374, 6.704, 12.412], [2.756, 3.814, 5.41], [6.211, 10.37, 6.015], [6.843, 2.261, 10.458], [10.495, 1.789, 7.649], [9.468, 9.701, 8.168], [2.093, 6.323, 6.005], [4.251, 1.66, 5.876], [6.442, 6.768, 12.911], [1.307, 2.009, 9.962], [9.404, 6.188, 12.458], [6.706, 8.83, 6.335], [8.045, 3.649, 6.03], [5.045, 6.936, 13.743], [4.45, 1.358, 10.187], [3.29, 5.213, 5.993], [7.759, 4.83, 14.872], [2.419, 2.397, 12.454], [5.235, 6.586, 9.372], [4.79, 10.418, 10.961], [5.286, 3.932, 9.203], [0.179, 3.88, 11.875], [1.258, 7.379, 13.358], [1.117, 7.121, 7.044], [6.83, 1.57, 11.937], [1.428, 1.684, 5.449], [7.371, 4.934, 5.202], [9.78, 4.975, 8.296], [1.484, 3.718, 12.865], [6.162, 5.963, 5.691], [6.855, 2.518, 6.054], [9.676, 9.382, 6.598], [8.59, 4.231, 7.47], [10.389, 1.69, 6.018], [6.032, 8.033, 9.338], [3.717, 4.89, 7.523], [0.492, 8.458, 6.352], [9.453, 4.854, 11.453], [9.364, 5.164, 9.862], [5.557, 2.358, 9.468], [7.312, 4.914, 16.426], [3.755, 8.519, 24.763], [3.96, 3.535, 19.285], [10.656, 2.166, 20.838], [7.624, 3.576, 17.289], [2.006, 2.118, 24.332], [2.006, 7.367, 24.33], [10.687, 3.623, 19.396], [7.257, 6.078, 24.699], [3.544, -0.349, 21.153], [3.755, 4.703, 23.232], [5.506, 7.366, 24.331], [1.051, 3.48, 14.417], [8.289, 0.152, 18.805], [4.183, 0.416, 14.648], [9.045, 5.002, 19.323], [0.259, 9.953, 23.232], [7.342, -0.309, 21.118], [5.782, 2.401, 19.113], [0.253, 3.269, 24.756], [5.504, 8.833, 22.943], [8.911, 1.056, 20.636], [2.033, 1.168, 20.67], [3.727, 9.122, 19.456], [0.419, 8.93, 19.347], [5.45, 6.368, 20.615], [4.217, 9.886, 17.217], [0.256, 6.079, 24.699], [3.757, 0.829, 24.705], [2.006, 3.582, 22.941], [7.096, 8.998, 19.285], [7.865, 1.522, 17.341], [9.008, 8.837, 22.939], [2.008, 0.856, 22.751], [9.009, 6.108, 22.745], [9.006, 2.116, 24.325], [0.257, 8.52, 24.756], [7.292, 3.796, 19.544], [7.253, 3.267, 24.752], [5.502, 0.854, 22.745], [7.257, 0.827, 24.696], [8.997, 6.463, 20.648], [2.092, 6.309, 20.652], [5.506, 6.105, 22.747], [5.468, -0.17, 19.487], [5.504, 2.117, 24.326], [9.005, 3.586, 22.938], [9.011, 0.857, 22.743], [0.255, 4.702, 23.23], [2.008, 6.104, 22.747], [7.256, 9.951, 23.23], [0.36, 6.723, 17.194], [3.756, 3.27, 24.758], [2.002, -0.16, 19.137], [7.255, 4.702, 23.23], [3.756, 9.952, 23.236], [0.47, 4.914, 21.014], [6.974, 8.824, 17.207], [3.743, 4.921, 21.062], [2.06, 2.746, 19.411], [8.017, 6.182, 17.124], [2.009, 8.831, 22.939], [9.007, 7.369, 24.327], [7.188, 7.486, 20.695], [3.756, 6.078, 24.702], [0.256, 0.828, 24.702], [5.503, 3.584, 22.936], [0.575, 9.696, 14.678], [7.256, 8.518, 24.756], [10.584, -0.344, 20.937], [7.249, 5.034, 21.145], [0.374, 0.528, 12.119], [9.024, 7.968, 19.03], [9.318, 1.122, 16.131], [2.074, 7.775, 19.003], [1.697, 3.153, 16.145], [9.21, 7.632, 15.178], [5.708, 2.278, 12.893], [4.28, 1.13, 16.354], [2.188, 6.379, 17.43], [3.718, 2.908, 17.265], [1.852, 1.256, 16.279], [10.267, 8.289, 13.869], [4.634, 5.435, 14.222], [2.552, 4.973, 16.159], [3.8, 2.85, 14.829], [3.769, 7.523, 20.852], [5.228, 8.362, 16.776], [7.28, 2.288, 21.017], [7.798, 5.616, 13.23], [5.565, 4.947, 19.204], [8.325, 1.332, 12.516], [0.311, 7.438, 20.78], [5.318, 7.939, 14.986], [4.259, 4.457, 15.665], [0.491, 3.55, 17.335], [5.705, 5.066, 16.556], [7.996, 4.289, 11.993], [1.851, 0.74, 11.136], [3.824, 7.352, 12.77], [8.936, 2.467, 19.04], [2.403, 5.226, 18.884], [10.442, 9.35, 17.375], [5.67, 1.213, 20.698], [3.636, 7.247, 16.947], [9.255, 7.506, 16.999], [3.986, 2.107, 20.786], [4.04, 1.676, 13.394], [0.365, 0.155, 16.157]]}, "run_times": ["melt and quench of 2 cells with the learned potential PET-MAD, 64 runs (180 atoms): 2,387 to 5,662 s each on 4 vCPUs (AMD EPYC, Intel Xeon).", "r²SCAN relaxation, 128 runs (180 atoms): 97 to 650 s each on 16 vCPUs (AMD EPYC, Intel Xeon).", "HSE06 single point, 4 runs (180 atoms): 464 to 600 s each on 16 vCPUs (AMD EPYC)."]}